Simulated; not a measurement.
{"material": "amorphous Ti₀.₈Ga₀.₂O₁.₉ on GaN", "family": "amorphous insulators on GaN and silicon carbide", "design": {"channel": "GaN", "host": "Ti", "guest": "Ga", "share": 0.2, "nitrogen": 0}, "what": "one cell of amorphous Ti₀.₈Ga₀.₂O₁.₉", "formula": "Ga8Ti32O76", "method": "Quenched from the melt with the learned potential PET-MAD, which also gave the vibrations, and relaxed with its cell in r²SCAN (our DFT code). The gap with vibrations is from one snapshot, so its difference from the gap at rest is noisy. A gap is at Γ. It passes over one filled level for every 20 anions, and up to as many empty ones that are spread over fewer than ten atoms. The number of empty levels that are passed over is 0 in r²SCAN, 0 in HSE06, and in dielectric-dependent PBE0 0 at rest and 1 in the snapshot. So those four gaps may not all end on the same level. With no empty level passed over in each, and the same filled ones, the gaps would be 3.40, 4.60, 5.10 and 4.53 eV. Our DFT code is version 0.2.0, and VASP is version 6.6.1, in our patched build r10. PET-MAD gives forces in two ways, as the gradient of its energy and by a quicker direct prediction, which needn't agree with it. This cell was quenched with the gradient, and the glasses in the method's own check against measurements with the direct forces. The optical permittivity is from r²SCAN in VASP.", "check_against_measurements": {"summary": "Barriers for holes were compared with 18 photoemission values from three groups, mostly of simple oxides on GaN. A change of insulator within one group's values was 0.63 eV off, against 1.03 eV for predicting no change, but among the metal oxides alone it was hardly better than predicting no change. Barriers for electrons failed the same check (1.6 eV off, no better than no change), and oxynitrides, the interface's own dipole and the other properties are unchecked.", "properties": {"barrier for holes": {"bar": "missed, with an error in a change of 0.63 eV, where 0.5 was allowed and predicting no change gives 1.03", "least_change_taken_as_resolved": "0.65 eV"}}, "failed": {"barrier for electrons": "an error in a change of 1.63 eV, against a bar of 0.50 and 1.60 for predicting no change"}}, "known_limit": "Against 12 measured cases on GaN and SiC, ten of this method's conduction edges were within about 0.8 eV, as often high as low. MgO's was about 3 eV too low, and that of an oxide of Al and Ti 1.5 eV too high. So a change in the barrier for electrons between insulators was no better than predicting none.", "caveats": ["By our own rule, a cell is partly crystallised if its cations' strongest Bragg peak is over half a perfect crystal's. Glassy ones have 0.15 to 0.4 of it, and some lie between.", "The hybrid's gaps of these glasses can miss those of real films by about 2 eV either way. Silica's is 9.9 eV against a measured 8.9 (Afanas'ev and Stesmans, 2000), and MgO's barriers on GaN are 2.3 eV for holes and 0.1 for electrons, against a measured 1.2 and 2.8 (Supardan and colleagues, 2019)."], "quench_ps": 14.7, "partly_crystallised": false, "density_g_cm3": 3.645, "optical_permittivity_zz": 4.489, "gap_ev": {"r2scan": 3.396, "hse06": 4.599, "dielectric_dependent_pbe0": 5.103, "dielectric_dependent_pbe0_with_vibrations": 4.739}, "cations": {"Ga": {"anions_around": 4.375, "median_bond_angstrom": 1.881}, "Ti": {"anions_around": 5.219, "median_bond_angstrom": 1.905}}, "largest_force_left_ev_angstrom": 0.048, "structure_from_learned_potential": {"lattice_angstrom": [[11.516, 0.0, 0.0], [0.0, 11.516, 0.0], [0.0, 0.0, 11.516]], "sites_fractional": [["O", 0.9462, 0.6697, 0.5224], ["O", 0.2348, 0.0914, 0.2221], ["O", 0.9859, 0.2236, 0.1867], ["O", 0.5233, 0.7687, 0.0131], ["O", 0.4745, 0.5932, 0.4321], ["O", 0.1524, 0.2043, 0.9937], ["O", 0.5169, 0.6781, 0.6305], ["Ti", 0.8997, 0.5757, 0.6348], ["O", 0.814, 0.3615, 0.0615], ["O", 0.8653, 0.5265, 0.8968], ["O", 0.5426, 0.6739, 0.2081], ["O", 0.8157, 0.0699, 0.2229], ["O", 0.3572, 0.2422, 0.0674], ["O", 0.9913, 0.9405, 0.5706], ["Ti", 0.0376, 0.3105, 0.7174], ["O", 0.1879, 0.9557, 0.0091], ["Ti", 0.0702, 0.8419, 0.0525], ["Ti", 0.2026, 0.5668, 0.0115], ["O", 0.9177, 0.6343, 0.2705], ["O", 0.1705, 0.7252, 0.1057], ["O", 0.2486, 0.1535, 0.5154], ["Ti", 0.3802, 0.5656, 0.5596], ["Ti", 0.2873, 0.173, 0.345], ["Ti", 0.7529, 0.9858, 0.0881], ["Ti", 0.8127, 0.2366, 0.1694], ["O", 0.1841, 0.3018, 0.7758], ["Ti", 0.4508, 0.1065, 0.7898], ["O", 0.7105, 0.796, 0.517], ["O", 0.6568, 0.9747, 0.6272], ["Ga", 0.937, 0.9954, 0.2928], ["Ti", 0.0043, 0.2639, 0.3291], ["Ti", 0.186, 0.4551, 0.3661], ["O", 0.0043, 0.9177, 0.1683], ["O", 0.4337, 0.2743, 0.8322], ["O", 0.2832, 0.4571, 0.4964], ["O", 0.1673, 0.2811, 0.3509], ["Ga", 0.5861, 0.8329, 0.1551], ["O", 0.33, 0.8241, 0.2854], ["O", 0.6028, 0.404, 0.4226], ["O", 0.2855, 0.6959, 0.5639], ["Ti", 0.6559, 0.1362, 0.5614], ["O", 0.6985, 0.2824, 0.6142], ["Ga", 0.2039, 0.738, 0.2628], ["O", 0.031, 0.1955, 0.6075], ["O", 0.2162, 0.9506, 0.5282], ["Ga", 0.1704, 0.7995, 0.5179], ["O", 0.8202, 0.4762, 0.5107], ["O", 0.7564, 0.1091, 0.7831], ["O", 0.7052, 0.5892, 0.0671], ["Ti", 0.3574, 0.0443, 0.5585], ["Ti", 0.0861, 0.0654, 0.5372], ["Ti", 0.2704, 0.2791, 0.9043], ["Ga", 0.9485, 0.7421, 0.3821], ["O", 0.3435, 0.5666, 0.7276], ["O", 0.3242, 0.0927, 0.9063], ["O", 0.8442, 0.3223, 0.3148], ["O", 0.9346, 0.2731, 0.8289], ["Ti", 0.247, 0.6864, 0.7414], ["O", 0.0228, 0.0977, 0.3882], ["O", 0.6545, 0.2446, 0.1992], ["Ti", 0.6752, 0.4264, 0.5648], ["Ti", 0.9996, 0.8538, 0.7383], ["O", 0.379, 0.5655, 0.066], ["O", 0.797, 0.0768, 0.5049], ["O", 0.5586, 0.0146, 0.8408], ["O", 0.5721, 0.5363, 0.8907], ["Ti", 0.9824, 0.6353, 0.913], ["Ga", 0.8155, 0.6792, 0.1513], ["O", 0.1071, 0.9842, 0.7619], ["O", 0.1551, 0.6237, 0.8677], ["O", 0.7221, 0.5568, 0.3034], ["O", 0.2994, 0.8102, 0.8218], ["O", 0.3952, 0.0524, 0.393], ["Ti", 0.2475, 0.11, 0.0646], ["O", 0.9332, 0.6836, 0.7596], ["Ga", 0.8622, 0.4867, 0.352], ["O", 0.2716, 0.42, 0.9714], ["Ti", 0.5675, 0.5513, 0.31], ["O", 0.7343, 0.5621, 0.6834], ["O", 0.6811, 0.3396, 0.8706], ["Ti", 0.8168, 0.9285, 0.5446], ["O", 0.8449, 0.8967, 0.7111], ["O", 0.5411, 0.46, 0.6646], ["O", 0.7508, 0.8249, 0.1564], ["O", 0.4521, 0.8892, 0.5312], ["O", 0.403, 0.2682, 0.2963], ["Ti", 0.3677, 0.3939, 0.1298], ["O", 0.0012, 0.4584, 0.6693], ["O", 0.3373, 0.0096, 0.7181], ["Ti", 0.7462, 0.466, 0.9701], ["O", 0.0387, 0.8213, 0.8928], ["Ti", 0.7101, 0.9487, 0.8055], ["O", 0.5128, 0.4367, 0.2048], ["O", 0.4893, 0.132, 0.6294], ["O", 0.2466, 0.4324, 0.2088], ["O", 0.8726, 0.8825, 0.3873], ["O", 0.0992, 0.8018, 0.374], ["Ti", 0.5879, 0.8258, 0.6009], ["Ti", 0.5633, 0.283, 0.3168], ["Ti", 0.4346, 0.8982, 0.369], ["Ti", 0.7967, 0.2185, 0.8812], ["O", 0.0604, 0.5285, 0.0309], ["Ga", 0.5388, 0.3895, 0.8078], ["O", 0.7802, 0.9234, 0.9372], ["O", 0.0222, 0.4346, 0.3697], ["O", 0.9327, 0.7171, 0.0401], ["O", 0.1976, 0.6031, 0.3376], ["O", 0.1131, 0.7637, 0.6641], ["O", 0.5678, 0.8902, 0.3034], ["Ti", 0.5268, 0.6238, 0.0502], ["Ti", 0.6067, 0.6286, 0.7478], ["O", 0.6047, 0.989, 0.0952], ["O", 0.7969, 0.1405, 0.0199], ["Ti", 0.2355, 0.9561, 0.8435], ["O", 0.5978, 0.1692, 0.4227], ["O", 0.643, 0.7865, 0.7627]]}, "structure_after_r2scan": {"lattice_angstrom": [[11.378, 0.076, -0.274], [0.076, 11.305, 0.088], [-0.274, 0.088, 11.716]], "sites_fractional": [["O", 0.9776, 0.6669, 0.5212], ["O", 0.2349, 0.083, 0.219], ["O", 0.9841, 0.2288, 0.1853], ["O", 0.4958, 0.7905, 0.0241], ["O", 0.4972, 0.6063, 0.4413], ["O", 0.1479, 0.1864, 0.991], ["O", 0.5318, 0.6703, 0.6641], ["Ti", 0.9053, 0.5722, 0.6209], ["O", 0.8113, 0.3855, 0.0685], ["O", 0.7934, 0.5732, 0.8867], ["O", 0.5252, 0.6812, 0.2127], ["O", 0.8159, 0.0735, 0.217], ["O", 0.3542, 0.2371, 0.0697], ["O", 0.0015, 0.9223, 0.5715], ["Ti", 0.0325, 0.2985, 0.7184], ["O", 0.1914, 0.9364, 0.0051], ["Ti", 0.0569, 0.832, 0.056], ["Ti", 0.1999, 0.5686, 0.0096], ["O", 0.9226, 0.6371, 0.2722], ["O", 0.1566, 0.7123, 0.1154], ["O", 0.2456, 0.1432, 0.5091], ["Ti", 0.3998, 0.5498, 0.5535], ["Ti", 0.2882, 0.1637, 0.3402], ["Ti", 0.7469, 0.9951, 0.0843], ["Ti", 0.812, 0.2467, 0.1635], ["O", 0.179, 0.293, 0.7808], ["Ti", 0.4557, 0.1182, 0.7875], ["O", 0.723, 0.7827, 0.5318], ["O", 0.6625, 0.9693, 0.626], ["Ga", 0.9351, 0.9908, 0.2917], ["Ti", 0.0054, 0.2639, 0.3277], ["Ti", 0.1915, 0.4528, 0.3616], ["O", 0.0079, 0.9152, 0.1723], ["O", 0.4236, 0.2852, 0.8319], ["O", 0.3066, 0.444, 0.4831], ["O", 0.1699, 0.2773, 0.349], ["Ga", 0.5732, 0.8531, 0.1561], ["O", 0.3301, 0.8306, 0.279], ["O", 0.6134, 0.4081, 0.4095], ["O", 0.3, 0.6841, 0.5682], ["Ti", 0.6643, 0.1383, 0.5695], ["O", 0.7203, 0.2882, 0.6077], ["Ga", 0.2015, 0.7425, 0.2678], ["O", 0.034, 0.1772, 0.6142], ["O", 0.223, 0.9359, 0.5427], ["Ga", 0.1689, 0.7819, 0.5285], ["O", 0.8168, 0.4961, 0.496], ["O", 0.7463, 0.1216, 0.7686], ["O", 0.673, 0.5964, 0.0669], ["Ti", 0.3597, 0.0353, 0.5632], ["Ti", 0.0921, 0.0568, 0.5342], ["Ti", 0.2683, 0.271, 0.9127], ["Ga", 0.9536, 0.7429, 0.3841], ["O", 0.3504, 0.5325, 0.7227], ["O", 0.3345, 0.0864, 0.9167], ["O", 0.8469, 0.3272, 0.3124], ["O", 0.931, 0.2776, 0.83], ["Ti", 0.2798, 0.684, 0.7406], ["O", 0.0223, 0.094, 0.3875], ["O", 0.6541, 0.251, 0.2005], ["Ti", 0.676, 0.4303, 0.5602], ["Ti", 0.0085, 0.8435, 0.7395], ["O", 0.3698, 0.5593, 0.0673], ["O", 0.8033, 0.0764, 0.5123], ["O", 0.5619, 0.014, 0.8369], ["O", 0.5557, 0.5407, 0.8777], ["Ti", 0.9391, 0.6488, 0.9118], ["Ga", 0.796, 0.6775, 0.1628], ["O", 0.1153, 0.9651, 0.7771], ["O", 0.2239, 0.6401, 0.8822], ["O", 0.7234, 0.569, 0.2824], ["O", 0.3371, 0.8171, 0.8041], ["O", 0.3968, 0.045, 0.4003], ["Ti", 0.2467, 0.0907, 0.0626], ["O", 0.9303, 0.6798, 0.7467], ["Ga", 0.8654, 0.492, 0.3467], ["O", 0.2532, 0.4128, 0.9792], ["Ti", 0.567, 0.5548, 0.3108], ["O", 0.7383, 0.5469, 0.6738], ["O", 0.6776, 0.3443, 0.8721], ["Ti", 0.8236, 0.9245, 0.5493], ["O", 0.8595, 0.9115, 0.7161], ["O", 0.5265, 0.4388, 0.631], ["O", 0.738, 0.8312, 0.1551], ["O", 0.459, 0.8797, 0.5377], ["O", 0.4002, 0.2631, 0.2899], ["Ti", 0.3579, 0.3876, 0.1357], ["O", 0.9998, 0.4474, 0.6605], ["O", 0.3311, 0.0326, 0.7207], ["Ti", 0.7151, 0.4683, 0.9726], ["O", 0.0223, 0.8029, 0.898], ["Ti", 0.7173, 0.9586, 0.804], ["O", 0.5024, 0.4386, 0.214], ["O", 0.495, 0.1318, 0.6326], ["O", 0.2324, 0.4333, 0.2042], ["O", 0.8688, 0.8818, 0.388], ["O", 0.1049, 0.8058, 0.3792], ["Ti", 0.5981, 0.8149, 0.6099], ["Ti", 0.5643, 0.2821, 0.3161], ["Ti", 0.4382, 0.8896, 0.3749], ["Ti", 0.7896, 0.2266, 0.8747], ["O", 0.0425, 0.5412, 0.9689], ["Ga", 0.471, 0.4309, 0.7799], ["O", 0.7874, 0.9375, 0.94], ["O", 0.0277, 0.435, 0.3717], ["O", 0.9121, 0.7194, 0.0513], ["O", 0.2094, 0.6049, 0.3439], ["O", 0.1336, 0.747, 0.6804], ["O", 0.5672, 0.8994, 0.3048], ["Ti", 0.5083, 0.6405, 0.0586], ["Ti", 0.648, 0.6318, 0.7714], ["O", 0.597, 0.0067, 0.0903], ["O", 0.7884, 0.1567, 0.0187], ["Ti", 0.2556, 0.9493, 0.849], ["O", 0.599, 0.172, 0.4307], ["O", 0.6713, 0.7921, 0.7718]]}, "run_times": ["r²SCAN and HSE06 on the channel's crystal in our DFT code (4 atoms): 11 s on 16 vCPUs (Intel Xeon).", "melt and quench of the insulator on the channel with PET-MAD, 10 runs (293 atoms): 1,425 to 4,630 s each on 16 vCPUs (AMD EPYC).", "r²SCAN relaxation of the stack in our DFT code, 10 runs (383 atoms): 348 to 1,400 s each on 16 vCPUs (AMD EPYC, Intel Xeon).", "melt, quench and vibrations of the glass with PET-MAD, on its energy's gradient, 6 runs (116 atoms): 4,272 to 4,612 s each on 4 vCPUs (AMD EPYC).", "r²SCAN relaxation of the glass in our DFT code, 6 runs (116 atoms): 158 to 660 s each on 16 vCPUs (AMD EPYC).", "levels of the glass in our DFT code, once with HSE06 and twice with dielectric-dependent PBE0, 6 runs (116 atoms): 365 to 1,112 s each on 16 vCPUs (AMD EPYC, Intel Xeon)."]}